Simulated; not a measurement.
{"formula": "ZnSe2", "space_group": "Pa-3", "property": "relaxed structure and formation energy", "method": {"name": "r²SCAN", "program": "dft", "known_error": "On compounds other than oxides and halides in our tests, it missed measured formation enthalpies by 0.06 eV per atom and volumes by 1.6% on average. Its competing phases and elements may have used any of our builds. Put on one zero, their energies agreed within 0.13 meV per atom in nine of ten, but about one magnetic run in fifty ended in another state."}, "notes": ["A learned potential took the relaxation's first steps, and DFT finished it. No distortion of lower symmetry was looked for, except any that an order of spins or orbitals brings, so the crystal may be unstable against one.", "The hull is built from a list of measured and predicted phases of these elements, in the same method. Most of those were relaxed by a learned potential and then loosely by DFT, which in a few left the potential's cell as it was.", "The formation energy is relative to hcp Zn and trigonal Se.", "Our list of phases has no other structure of this formula, so none was compared.", "The gap in r²SCAN is typically 20 to 30% too narrow, by our tests."], "structure": {"cell": {"a": 6.307}, "sites": [["Zn", "4a", 0, 0, 0], ["Se", "8c", 0.3917, 0.3917, 0.3917]], "relaxed_in": "r²SCAN", "before_relaxation": {"source": "a calculated one from the Materials Project", "space_group": "Pa-3", "cell": {"a": 6.374}, "sites": [["Zn", "4a", 0, 0, 0], ["Se", "8c", 0.3915, 0.3915, 0.3915]]}}, "values": {"formation_energy_eV_per_atom": -0.432, "energy_above_hull_meV_per_atom": 135, "cohesive_energy_eV_per_atom": 2.61, "band_gap_eV": 1.14, "gap_is_direct": false, "least_direct_gap_eV": 1.35, "density_g_per_cm3": 5.91, "volume_Å3_per_atom": 20.91, "magnetic_order": "none", "dimensions_of_bonding": 3, "is_polar": false, "nearest_neighbours_Å": {"Se–Se": 2.37, "Zn–Se": 2.65}, "neighbours": {"Zn": "6 Se at 2.65 Å [ZnSe₆ octahedron, angles 86 to 94°]", "Se": "1 Se at 2.37 Å and 3 Zn at 2.65 Å"}, "lowest_mixture_of_other_formulas": [{"formula": "ZnSe", "space_group": "F-43m", "share_of_atoms": 0.667, "formation_energy_eV_per_atom": -0.851, "structure_is_from": "the Materials Project"}, {"formula": "Se", "share_of_atoms": 0.333}], "energy_above_that_mixture_meV_per_atom": 135}, "notes_on_the_results": {"notes": ["Through its 6 Se, Zn shares corners with 12 Zn (Zn–Se–Zn 114°).", "The relaxed crystal is itself among the listed phases, one from the Materials Project, and the Materials Project or the COD lists a sample in its space group.", "No moments survive from a start with parallel spins.", "The band gap is indirect, from Γ to a point near k = (0.2, 0.2, 0.2). The least direct gap lies at Γ. Here k is in the reciprocal axes of the conventional cell."]}, "run_times": {"relaxation_and_ground_state": ["r²SCAN single point, 2 runs (12 atoms): 9 s (250 k-points) and 10 s (54 k-points, spin-polarised) on 4 vCPUs (AMD EPYC).", "r²SCAN relaxation (12 atoms, 54 k-points, 4 steps): 8 s on 4 vCPUs (AMD EPYC).", "r²SCAN single point with band energies, 2 runs (12 atoms, 54 k-points): 7 s (bands at 9 k-points) and 12 s (bands at 32 k-points) on 4 vCPUs (AMD EPYC).", "Together these used 3.1 vCPU-minutes."]}}